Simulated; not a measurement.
{"formula": "Pd2OF3", "space_group": "Pm", "property": "infrared spectrum", "method": {"name": "PBEsol+U (U = 3.5 eV on Pd), from the harmonic vibrations at Γ and the Born charges", "program": "dft", "known_error": "In our tests of r²SCAN on 200 measured infrared and Raman lines of 41 crystals, half of the frequencies were within 1.6% and nine in ten within 7%, soft ones worst, but no intensity was compared with a measurement; none of those tests was on a magnet or was in PBEsol+U."}, "notes": ["By symmetry, the optical modes are 10A′ + 5A″, seen in both Raman and infrared spectra.", "Only a few kinds of bond are examined in naming a mode's motion, so it may also stretch others.", "The lines are at their harmonic, transverse frequencies. Stability away from Γ wasn't calculated. Intensities are areas, averaged over directions and for a mole of the formula as it's written. A relative one has the largest as 100. Brackets give the direction of the field that is absorbed. Only the main shares of the kinetic energy are given.", "HSE06, or a U, can also open a gap in a crystal that is really a metal, and an insulator's response then doesn't apply to it.", "The remaining notes are on the crystal's structure and ground state.", "Without a U, r²SCAN can turn an insulating oxide or halide with moments into a metal.", "r²SCAN can give a metal moments that are too large, or that the real one lacks, and can choose the wrong order."], "caution": "Some of these results are doubtful; see the notes after them.", "structure": {"cell": {"a": 4.905, "b": 3.14, "c": 5.038, "beta": 95.04}, "sites": [["Pd", "1a", 0, 0, 0], ["Pd", "1b", 0.4685, 0.5, 0.4703], ["O", "1a", 0.2393, 0, 0.3447], ["F", "1a", 0.713, 0, 0.6449], ["F", "1b", 0.2241, 0.5, 0.8239], ["F", "1b", 0.7553, 0.5, 0.1593]], "relaxed_in": "r²SCAN", "starting_structure": "a calculated one from the Open Quantum Materials Database"}, "values": {"infrared_active_lines": 15, "strongest_line_cm-1": 485, "its_intensity_km_per_mol": 732, "total_intensity_km_per_mol": 1821, "highest_polar_longitudinal_frequency_cm-1": 622, "lines": [{"frequency_cm-1": 113, "symmetry": "A″ (∥ b)", "relative_intensity": 0, "raman_active": true, "kinetic_energy": "Pd 81%"}, {"frequency_cm-1": 130, "symmetry": "A′ (⊥ b)", "relative_intensity": 0, "raman_active": true, "kinetic_energy": "F 86%"}, {"frequency_cm-1": 161, "symmetry": "A′ (⊥ b)", "relative_intensity": 0, "raman_active": true, "kinetic_energy": "Pd 50%, F 47%"}, {"frequency_cm-1": 201, "symmetry": "A′ (⊥ b)", "relative_intensity": 2, "raman_active": true, "kinetic_energy": "F 67%, Pd 32%"}, {"frequency_cm-1": 206, "symmetry": "A′ (⊥ b)", "relative_intensity": 10, "raman_active": true, "kinetic_energy": "Pd 73%, F 23%"}, {"frequency_cm-1": 212, "symmetry": "A′ (⊥ b)", "relative_intensity": 4, "raman_active": true, "kinetic_energy": "F 59%, Pd 36%"}, {"frequency_cm-1": 264, "symmetry": "A″ (∥ b)", "relative_intensity": 2, "raman_active": true, "kinetic_energy": "F 98%", "motion": "stretches Pd–F"}, {"frequency_cm-1": 312, "symmetry": "A″ (∥ b)", "relative_intensity": 27, "raman_active": true, "kinetic_energy": "F 75%", "motion": "stretches Pd–F"}, {"frequency_cm-1": 322, "symmetry": "A″ (∥ b)", "relative_intensity": 4, "raman_active": true, "kinetic_energy": "F 77%", "motion": "stretches Pd–F"}, {"frequency_cm-1": 350, "symmetry": "A′ (⊥ b)", "relative_intensity": 3, "raman_active": true, "kinetic_energy": "O 71%, Pd 20%"}, {"frequency_cm-1": 362, "symmetry": "A′ (⊥ b)", "relative_intensity": 3, "raman_active": true, "kinetic_energy": "F 94%", "motion": "stretches Pd–F"}, {"frequency_cm-1": 380, "symmetry": "A′ (⊥ b)", "relative_intensity": 78, "raman_active": true, "kinetic_energy": "F 82%, Pd 18%", "motion": "stretches Pd–F"}, {"frequency_cm-1": 390, "symmetry": "A′ (⊥ b)", "relative_intensity": 14, "raman_active": true, "kinetic_energy": "F 90%", "motion": "stretches Pd–F"}, {"frequency_cm-1": 485, "symmetry": "A″ (∥ b)", "relative_intensity": 100, "raman_active": true, "kinetic_energy": "O 66%, Pd 18%, F 15%", "motion": "stretches Pd–O"}, {"frequency_cm-1": 621, "symmetry": "A′ (⊥ b)", "relative_intensity": 1, "raman_active": true, "kinetic_energy": "O 87%", "motion": "stretches Pd–O"}]}, "ground_state": {"method": "r²SCAN", "program": "dft", "energy_above_hull_meV_per_atom": 72, "magnetic_order": "antiferromagnetic"}, "notes_on_the_results": {"notes": ["Those differ slightly, which adds to the error of any difference between the runs, and can by itself fail a check.", "In r²SCAN the gap is under 0.3 eV, so the crystal was relaxed again in PBEsol+U, with a U of 3.5 eV on Pd. These results are for that crystal, and the structure that is given is the one from which it began. The new cell is 0.7% smaller, and its gap on the k-mesh is 0.47 eV.", "The Born charges, as means over directions and each element's atoms, are 2.40 for Pd, −0.87 for O and −1.31 for F. A line's dipole needn't follow from the mean Born charges, since their principal values run from 0.50 to 4.35 for Pd, from −2.42 to 0.14 for O and from −2.29 to −0.26 for F.", "The crystal has no gap in r²SCAN, and a separate run found one of 0.83 eV in HSE06."]}, "run_times": {"this_property": ["PBEsol+U single point, 12 runs (12 atoms, spin-polarised): from 9 s (60 k-points) to 49 s (252 k-points) on 4 vCPUs (Intel Xeon), summing to 3.7 min.", "PBEsol+U search for the lowest filling of the orbitals, 2 runs (12 atoms, 20 k-points, spin-polarised, light settings): 8 to 13 s each on 4 vCPUs (Intel Xeon).", "PBEsol+U single point, 2 runs (12 atoms, spin-polarised): 13 s (36 k-points, light settings) and 16 s (60 k-points) on 4 vCPUs (Intel Xeon).", "PBEsol+U relaxation (12 atoms, 126 k-points, spin-polarised, 8 steps): 16 s on 16 vCPUs (AMD EPYC).", "PBEsol+U single point with band energies, 2 runs (12 atoms, 252 k-points, spin-polarised): 14 s (bands at 41 k-points) and 18 s (bands at 228 k-points) on 16 vCPUs (AMD EPYC).", "PBEsol+U DFPT Γ-point phonons, permittivity and Born charges with their ground state (12 atoms, 252 k-points, further k-points of its own for the field's response, spin-polarised): 2.1 min on 16 vCPUs (AMD EPYC).", "Together these used 65 vCPU-minutes."]}}